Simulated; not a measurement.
{"property": "migration barrier, by several methods", "host": "Y2O3", "host_structure": "bixbyite", "defect": "interstitial C", "charge": 4, "unpaired_electrons": 0, "definition": "The highest point of the lowest path that was found on which the guest can travel without end in at least one direction, counted from the defect's lowest form (a form is a relaxed local minimum), at a fixed charge and spin. As for diffusion in equilibrium, the path needn't pass through that form, though a guest that starts there has to get out of it first. The guest may take a host atom's site while that atom stays beside it (within 3.3 Å for the lowest form, unless the path has a lower one, and about 4.7 Å on the way, or 0.3 Å more in the larger cell). It leaves out the energy to form the defect, and any trapping at others. That path is r²SCAN's, for travel in all three dimensions. A rough first look in r²SCAN tried the charges +4, +2, 0 and −2. This one was taken as the lowest of those over part of the gap. It needn't be the stable one at a given Fermi level.", "in_every_method": "The structures are r²SCAN's, in fixed supercells on the host's r²SCAN lattice, and the other methods' values are at those. A method shares the doubts of those that it builds on. There is no zero-point, thermal or spin–orbit term, and the two functionals have no added dispersion term. The values are for supercells with no spin polarisation, and a state with opposite moments on two parts of the defect can be lower. A charged cell has a uniform background, and no correction, which would nearly cancel in a barrier.", "check_against_measurements": "The only measured barriers of interstitials in oxides were of H, Li and He in TiO₂, SnO₂ and In₂O₃. The methods agreed far better with each other than with those. The search can miss a lower form or path, which no later method would mend, and a measured barrier can include trapping or be along a harder direction.", "methods": [{"method": "r²SCAN", "program": "dft", "how": "Plane-wave PAW DFT, on the host's r²SCAN lattice, with the supercell fixed and all atoms free. Forms were relaxed from many starts and joined by climbing-image elastic bands, in r²SCAN at 420 eV, in 80 sites with one mean-value k-point. The search then went on from its low forms and hops in 320 sites with the Γ point. In all it took 154 relaxations and 131 bands in r²SCAN. r²SCAN's barrier is from single points on the deciding structures, at 520 eV with one mean-value k-point. Those runs were made earlier, and aren't among the times below.", "known_error": "It missed 5 measured barriers in oxides by 0.42 eV on average (at worst 1.16 too low).", "barrier_eV": 2.04}, {"method": "HSE06", "program": "dft", "how": "r²SCAN's value, plus the change from r²SCAN to HSE06 in self-consistent single points, in 80 sites at 520 eV with one mean-value k-point.", "known_error": "It missed 5 measured barriers in oxides by 0.44 eV on average (at worst 1.17 too low).", "barrier_eV": 2.13}, {"method": "RPA+ on r²SCAN's orbitals", "program": "dft", "how": "r²SCAN's value, plus the change from r²SCAN to exact exchange with random-phase correlation and a local short-range correction, evaluated once on r²SCAN's orbitals. That is for the whole cell of 80 sites at 500 eV, without the cores' correlation, at the one k-point (½, ½, 0).", "known_error": "It missed 5 measured barriers in oxides by 0.47 eV on average (at worst 1.16 too low). Another k-point moved its change by up to 0.24 eV in a test with a small gap, and by 0.03 or less in four others.", "barrier_eV": 2.08, "each_run_with_its_scf": ["17.4 minutes on 32 vCPUs, with 22 GiB", "16.8 minutes on 32 vCPUs, with 22 GiB"]}, {"method": "RPA+ on HSE06's orbitals", "program": "dft", "how": "HSE06's value, plus the change from HSE06 to exact exchange with random-phase correlation and a local short-range correction, evaluated once on HSE06's orbitals. That is for the whole cell of 80 sites at 500 eV, without the cores' correlation, at the one k-point (½, ½, 0).", "known_error": "It missed 5 measured barriers in oxides by 0.47 eV on average (at worst 1.16 too low). Other k-points moved its change by up to 0.05 eV in five hops in Si and Ge.", "barrier_eV": 2.09, "each_run_with_its_scf": ["22.4 minutes on 32 vCPUs, with 25 GiB", "22.2 minutes on 32 vCPUs, with 25 GiB"]}, {"method": "CCSD(T) embedded in RPA+", "program": "dft", "how": "The value in RPA+ on HSE06's orbitals, plus the change when coupled cluster with singles, doubles and perturbative triples replaces it for 56 electrons on and around 1 C, 4 O and 3 Y, in the same cell and at the same k-point. It keeps about 8 to 11 virtual natural orbitals for each occupied one, with an MP2 correction for more. The rest of the crystal stays in RPA+.", "known_error": "It missed 5 measured barriers in oxides by 0.46 eV on average (at worst 1.13 too low). A larger region or more virtual orbitals moved it by up to 0.03 eV in five simple closed-shell hops.", "barrier_eV": 2.11, "each_run_with_its_scf_and_rpa": ["52.8 minutes on 32 vCPUs, with 34 GiB", "46.8 minutes on 32 vCPUs, with 34 GiB"]}], "warnings_in_those_runs": {"correlation_precision": "With these settings, the correlated method runs partly below double precision."}, "structures": {"about": "r²SCAN's places in the smaller cell, in Å, of the atoms near the change, at the minimum and then at the saddle, where like atoms are paired by nearness. The saddle needn't lie beside the minimum, so the arrows needn't show a single hop, and an atom's periodic image may be nearer to the guest than the place that is shown. A star marks CCSD(T)'s region.", "unit_cell_ang": [[10.609, 0.0, 0.0], [0.0, 10.609, 0.0], [0.0, 0.0, 10.609]], "supercell_ang": [[0.0, 10.609, 0.0], [10.609, 0.0, 0.0], [0.0, 0.0, -10.609]], "atoms": ["C* 0.00 0.00 0.00 → 0.42 0.10 0.95", "O* 0.45 0.50 -1.10 → 1.16 0.85 0.16", "O* 0.65 -0.93 0.59 → 0.74 -1.21 0.94", "O* -1.06 0.51 0.54 → -0.91 0.41 0.89", "O* 0.94 0.71 3.34 → 0.82 0.51 2.69", "Y* -0.39 2.62 -0.40 → -0.34 2.51 -0.27", "Y* 2.58 -0.80 -0.79 → 2.58 -0.80 -0.65", "Y* -0.55 -0.86 2.63 → -0.80 -1.15 2.75", "Y -0.38 -0.83 -3.15 → -0.39 -0.86 -3.23", "Y 2.60 1.92 2.28 → 2.60 1.90 2.12", "O 3.48 0.25 0.90 → 3.70 0.24 0.90", "O 1.00 3.18 1.24 → 1.01 3.34 1.29", "O 1.07 -2.18 -1.88 → 1.07 -2.01 -1.90", "Y 2.03 2.01 -3.10 → 2.06 2.01 -3.14", "O -1.74 -2.18 1.22 → -1.83 -2.30 1.18", "O -1.84 -1.77 -1.68 → -1.83 -1.74 -1.74", "O 3.50 0.75 -1.97 → 3.45 0.71 -1.96", "O 1.15 3.51 -1.66 → 1.15 3.41 -1.64", "Y -0.43 -3.09 -0.43 → -0.42 -3.00 -0.43", "Y -3.15 -0.84 -0.10 → -3.09 -0.83 -0.10", "O 1.15 0.34 -4.31 → 1.12 0.37 -4.47"]}, "run_times": ["r²SCAN single point, in the DFT code, 2 runs (81 atoms): 7 s each on 16 vCPUs (AMD EPYC).", "HSE06 single point, in the DFT code, 2 runs (81 atoms): 43 to 47 s each on 16 vCPUs (AMD EPYC).", "RPA+ single point on r²SCAN's orbitals, in the DFT code, 2 runs (81 atoms): 1,011 to 1,046 s each on 32 vCPUs (AMD EPYC).", "RPA+ single point on HSE06's orbitals, in the DFT code, 2 runs (81 atoms): 1,334 to 1,346 s each on 32 vCPUs (AMD EPYC).", "CCSD(T) within RPA+ single point on HSE06's orbitals, in the DFT code, 2 runs (81 atoms): 2,810 to 3,171 s each on 32 vCPUs (AMD EPYC)."]}